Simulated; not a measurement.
{"formula": "Ta4Mn2Si5", "space_group": "Ibam", "property": "altermagnetism and spin splitting", "method": {"name": "r²SCAN", "program": "dft", "known_error": "Its classing of a given order agreed with a second analysis for all 137 antiferromagnets in our tests, so it is as sure as the calculated order and structure."}, "notes": ["The values leave out spin–orbit coupling.", "The remaining notes are on the crystal's structure and ground state.", "r²SCAN can give a metal moments that are too large, or that the real one lacks, and can choose the wrong order."], "structure": {"cell": {"a": 7.887, "b": 16.078, "c": 4.955}, "sites": [["Ta", "8j", 0.1113, 0.1415, 0], ["Ta", "8j", 0.2443, 0.4366, 0], ["Mn", "8g", 0, 0.3055, 0.25], ["Si", "4a", 0, 0, 0.25], ["Si", "8j", 0.0816, 0.5707, 0], ["Si", "8j", 0.2051, 0.7818, 0]], "relaxed_in": "r²SCAN", "starting_structure": "a calculated one from the Alexandria database"}, "values": {"is_altermagnet": false, "largest_spin_moment_within_a_sphere_μB": 2.64, "best_other_order_less_best_altermagnet_meV_per_magnetic_atom": -375}, "ground_state": {"method": "r²SCAN", "program": "dft", "energy_above_hull_meV_per_atom": 44, "magnetic_order": "antiferromagnetic"}, "notes_on_the_results": {"notes": ["In the calculated order, spins are parallel out to 2.48 Å, and opposed in all of the Mn–Mn pairs at 4.33 Å and in none at 4.96 Å. The real crystal's pattern can be another.", "It isn't an altermagnet, since an inversion takes one spin's atoms to the other's, which makes the two spins' bands the same at every k-point. Of the orders that were searched, the best altermagnet lies 375 meV per Mn higher. That compares the best order of each sort on the structure and k-points of the search's rougher runs, and so leaves out what each gains by relaxing."]}}